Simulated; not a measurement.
{"formula": "Sm2Pd2In", "space_group": "P4/mbm", "property": "electric field gradients and quadrupole couplings", "method": {"name": "r²SCAN", "program": "our DFT code", "known_error": "In our tests on 74 crystals, 83 quadrupole couplings of various elements lay typically 10% from the measured ones, and within 25% four times in five, though small ones can be far off."}, "notes": ["The gradients are for atoms at rest. Vzz is the tensor's principal value of largest size. A coupling is the size of eQVzz/h, for the isotope's tabulated quadrupole moment Q (Stone, IAEA, INDC(NDS)-0833, 2021).", "Spin–orbit coupling is left out, which can move the gradients at and beside In. In our tests it moved some heavy elements' by next to nothing, and Bi's in Bi₂Se₃ by over half.", "The gradient at Pd is what is left of large parts that cancel. In our repeats of gradients over 0.3 × 10²¹ V/m² that passed our other checks, our DFT code's and VASP's sizes differed by over a quarter at 3 of 36 sites of Pd and 12 of 55 of Pt.", "In our tests on five metals of lanthanides with 4f in the core, each relaxed in both codes, our DFT code's and VASP's gradients at atoms other than the lanthanide and Pt differed by up to a quarter, and small ones and their asymmetries by more.", "Any hyperfine field from the 4f moments of Sm is left out.", "The remaining notes are on the crystal's structure and ground state.", "Sm is calculated as trivalent, with its 4f electrons held in the core, so their moment and levels are left out. Its PAW file is pslibrary's, regenerated with an added f projector that was set by agreement with VASP."], "caution": "Some of these results are doubtful; see the notes after them.", "values": {"sites": {"Sm": {"Vzz_1e21_V_per_m2": null}, "Pd": {"Vzz_1e21_V_per_m2": 11.9, "asymmetry": 0.41, "isotope": "105Pd", "quadrupole_coupling_size_MHz": 190, "highest_NQR_line_MHz": 55.2}, "In": {"Vzz_1e21_V_per_m2": 7.78, "asymmetry": 0.0, "Vzz_axis": "along c", "isotope": "115In", "quadrupole_coupling_size_MHz": 145, "highest_NQR_line_MHz": 24.2}}}, "structure": {"cell": {"a": 7.764, "c": 3.798}, "sites": [["Sm", "4g", 0.1756, 0.6756, 0], ["Pd", "4h", 0.3731, 0.8731, 0.5], ["In", "2b", 0, 0, 0.5]], "relaxed_in": "r²SCAN", "starting_structure": "a calculated one from the Materials Project"}, "ground_state": {"method": "r²SCAN", "program": "our DFT code", "energy_above_hull_meV_per_atom": 0, "magnetic_order_without_4f_moments": "none"}, "notes_on_the_results": {"notes": ["In 10²¹ V/m², Vzz comes out as +4.38 (asymmetry 0.04) at Sm. That isn't given as a value, since the 4f electrons are frozen as a round shell, which leaves out their own gradient.", "By Löwdin's projections, In's p orbital along the axis of Vzz holds 0.71 electrons, and the two across it 0.83 each on average. These counts move charge from anions to cations, so they compare only between sites with like neighbours, and to about 0.03 electron. In our tests an imbalance of under 0.2 electron followed the gradient poorly.", "At Pd, a coarser mesh of k-points may change the gradient by up to a quarter, or by 0.04 × 10²¹ V/m² where it is small.", "The remaining notes are on the crystal's structure and ground state.", "Learned potentials relaxed some other structures of this formula and put them higher, and DFT didn't calculate them, so one may still be lower."]}, "run_times": {"this_property": ["Our DFT code, r²SCAN single point with electric field gradients (10 atoms, 1,782 k-points): 21 s on 16 vCPUs (AMD EPYC).", "Our DFT code, r²SCAN single point with electric field gradients (10 atoms, 792 k-points): 47 s on 4 vCPUs (AMD EPYC).", "Our DFT code, r²SCAN single point (10 atoms, 400 k-points): 38 s on 4 vCPUs (AMD EPYC).", "Together these used 11 vCPU-minutes."]}}